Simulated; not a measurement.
{"formula": "ZnMnO3", "space_group": "Pnma", "property": "altermagnetism and spin splitting", "method": {"name": "r²SCAN+U (U = 1.7 eV on Mn)", "program": "dft", "known_error": "Its classing of a given order agreed with a second analysis for all 137 antiferromagnets in our tests, and r²SCAN overstated the largest splitting by 40% in the one metal that we set against photoemission (Yang et al., arXiv:2405.12575)."}, "notes": ["In the calculated order, spins are opposed in all of the Mn–Mn pairs at 3.56 Å and in none at 3.64 Å. The real crystal's pattern can be another.", "The remaining notes are on the crystal's structure and ground state.", "In our tests on oxides, the gap in r²SCAN with a U missed measured ones by 0.5 eV on average, and was about as often too wide as too narrow.", "r²SCAN+U can choose the wrong magnetic order, or give one to a crystal that really has none."], "values": {"is_altermagnet": true, "largest_spin_moment_within_a_sphere_μB": 2.57, "wave_type": "d", "mean_splitting_in_the_top_1_eV_of_filled_states_eV": 0.038, "mean_splitting_in_the_bottom_1_eV_of_empty_states_eV": 0.033, "largest_splitting_in_those_filled_states_eV": 0.22, "is_clearly_below_other_sorts_of_order": true, "best_other_order_less_best_altermagnet_meV_per_magnetic_atom": 2.9}, "structure": {"cell": {"a": 5.081, "b": 7.271, "c": 4.986}, "sites": [["Zn", "4c", 0.0453, 0.25, 0.4936], ["Mn", "4a", 0, 0, 0], ["O", "4c", 0.4402, 0.25, 0.6175], ["O", "8d", 0.1884, 0.562, 0.684]], "relaxed_in": "r²SCAN+U (U = 1.7 eV on Mn)", "starting_structure": "a calculated one from the Materials Project"}, "ground_state": {"method": "r²SCAN+U", "program": "dft", "energy_above_hull_meV_per_atom": 95, "magnetic_order": "antiferromagnetic"}, "notes_on_the_results": {"notes": ["It is an altermagnet, of d-wave type. No translation or inversion takes one spin's atoms to the other's, but a twofold screw rotation does. So the two spins' bands are split, with a sign that changes across two surfaces through Γ. Of the orders that were searched, the best that isn't an altermagnet lies 2.9 meV per Mn higher. That compares the best order of each sort on the structure and k-points of the search's rougher runs, and so leaves out what each gains by relaxing. An order that alternates from cell to cell is no altermagnet. For each of the 7 distinct ways to double the cell, the one that is most like this order was also run, with no atom moved from this order's own relaxed structure. The lowest of those, which alternates across the (010) planes, lies 8.3 meV per Mn higher. The energy that is given for the best other order counts the lowest of the doubled cells too.", "The splittings leave out spin–orbit coupling, and are between each band and the same band of the other spin at its k-point. A mean splitting is over a mesh of 1,009 k-points that is skewed to keep off the planes where symmetry allows no splitting. The largest splitting found in the top 1 eV of the filled states is 0.22 eV, between −1.18 and −0.96 eV from the valence top, at a point near k = (0.14, 0.48, 0.42). Bands are paired in order of energy, which understates a splitting where they cross. Here k is in the reciprocal axes of the conventional cell.", "The remaining notes are on the crystal's structure and ground state.", "Another structure of this formula, one from the Materials Project in space group R-3, lies 88 meV per atom below the crystal."]}, "run_times": {"this_property": ["r²SCAN+U single point with band energies, 2 runs (20 atoms, 216 k-points, bands at 252 k-points, spin-polarised): 53 to 80 s each on 16 vCPUs (Intel Xeon).", "r²SCAN+U single point, 8 runs (spin-polarised): from 19 s (20 atoms, 128 k-points) to 65 s (40 atoms, 64 k-points) on 16 vCPUs (Intel Xeon), summing to 6.5 min.", "Together these used 2.3 vCPU-hours."]}}